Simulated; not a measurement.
{"formula": "Li(NH3)B3H8", "space_group": "Cc", "property": "electric field gradients and quadrupole couplings", "method": {"name": "r²SCAN+rVV10", "program": "dft", "known_error": "In our tests on 74 crystals, 83 quadrupole couplings of various elements lay typically 10% from the measured ones, and within 25% four times in five, though small ones can be far off."}, "notes": ["The gradients are for atoms at rest. Vzz is the tensor's principal value of largest size. A coupling is the size of eQVzz/h, for the isotope's tabulated quadrupole moment Q (Stone, IAEA, INDC(NDS)-0833, 2021). A site's number counts its element's sites in the structure's order.", "Our tests had no ²H, and no ¹⁴N in a molecule. Where water or a CH₃, NH₃ or NH₄ group turns, a measured coupling is an average, and can be far smaller.", "The remaining notes are on the crystal's structure and ground state.", "The gap in r²SCAN+rVV10 is typically 20 to 30% too narrow, by our tests."], "caution": "Some of these results are doubtful; see the notes after them.", "structure": {"cell": {"a": 8.288, "b": 8.709, "c": 7.927, "beta": 109.76}, "sites": [["Li", "4a", 0, 0.1104, 0], ["B", "4a", 0.0521, 0.2383, 0.6235], ["B", "4a", 0.1317, 0.0704, 0.7589], ["B", "4a", 0.4072, 0.4011, 0.1602], ["N", "4a", 0.477, 0.1698, 0.5581], ["H", "4a", 0.065, 0.2408, 0.4767], ["H", "4a", 0.067, 0.3591, 0.6999], ["H", "4a", -0.0022, 0.3496, 0.1901], ["H", "4a", 0.1864, 0.0414, 0.2055], ["H", "4a", 0.1858, 0.0771, 0.9204], ["H", "4a", 0.2177, 0.1772, 0.7226], ["H", "4a", 0.332, 0.5063, 0.5473], ["H", "4a", 0.3339, 0.382, 0.2667], ["H", "4a", 0.3604, 0.1234, 0.4909], ["H", "4a", 0.3703, 0.2771, 0.0727], ["H", "4a", 0.5637, 0.1026, 0.528]], "relaxed_in": "r²SCAN+rVV10", "starting_structure": "a measured one from the Crystallography Open Database"}, "values": {"sites": {"Li": {"Vzz_1e21_V_per_m2": -0.191, "asymmetry": 0.51, "isotope": "7Li", "quadrupole_coupling_size_MHz": 0.184, "highest_NQR_line_MHz": 0.096}, "B1": {"Vzz_1e21_V_per_m2": 2.13, "asymmetry": 0.86, "Vzz_axis": "at 90° to the line to its nearest atom, an H", "isotope": "11B", "quadrupole_coupling_size_MHz": 2.09, "highest_NQR_line_MHz": 1.17}, "B2": {"Vzz_1e21_V_per_m2": 0.97, "asymmetry": 0.14, "Vzz_axis": "at 72° to the line to its nearest atom, an H", "isotope": "11B", "quadrupole_coupling_size_MHz": 0.955, "highest_NQR_line_MHz": 0.479}, "B3": {"Vzz_1e21_V_per_m2": 0.94, "asymmetry": 0.16, "Vzz_axis": "at 72° to the line to its nearest atom, an H", "isotope": "11B", "quadrupole_coupling_size_MHz": 0.927, "highest_NQR_line_MHz": 0.465}, "N": {"Vzz_1e21_V_per_m2": -7.38, "asymmetry": 0.06, "isotope": "14N", "quadrupole_coupling_size_MHz": 3.65, "highest_NQR_line_MHz": 2.79}, "H1": {"Vzz_1e21_V_per_m2": 1.92, "asymmetry": 0.04, "isotope": "2H", "quadrupole_coupling_size_MHz": 0.133, "highest_NQR_line_MHz": 0.101}, "H2": {"Vzz_1e21_V_per_m2": 1.95, "asymmetry": 0.02, "isotope": "2H", "quadrupole_coupling_size_MHz": 0.135, "highest_NQR_line_MHz": 0.102}, "H3": {"Vzz_1e21_V_per_m2": 3.67, "asymmetry": 0.1, "isotope": "2H", "quadrupole_coupling_size_MHz": 0.253, "highest_NQR_line_MHz": 0.196}, "H4": {"Vzz_1e21_V_per_m2": 1.86, "asymmetry": 0.12, "isotope": "2H", "quadrupole_coupling_size_MHz": 0.129, "highest_NQR_line_MHz": 0.1}, "H5": {"Vzz_1e21_V_per_m2": 1.89, "asymmetry": 0.1, "isotope": "2H", "quadrupole_coupling_size_MHz": 0.13, "highest_NQR_line_MHz": 0.101}, "H6": {"Vzz_1e21_V_per_m2": 1.22, "asymmetry": 0.86, "isotope": "2H", "quadrupole_coupling_size_MHz": 0.084, "highest_NQR_line_MHz": 0.081}, "H7": {"Vzz_1e21_V_per_m2": 1.86, "asymmetry": 0.15, "isotope": "2H", "quadrupole_coupling_size_MHz": 0.129, "highest_NQR_line_MHz": 0.101}, "H8": {"Vzz_1e21_V_per_m2": 1.91, "asymmetry": 0.11, "isotope": "2H", "quadrupole_coupling_size_MHz": 0.132, "highest_NQR_line_MHz": 0.103}, "H9": {"Vzz_1e21_V_per_m2": 3.6, "asymmetry": 0.1, "isotope": "2H", "quadrupole_coupling_size_MHz": 0.249, "highest_NQR_line_MHz": 0.193}, "H10": {"Vzz_1e21_V_per_m2": 1.19, "asymmetry": 0.9, "isotope": "2H", "quadrupole_coupling_size_MHz": 0.082, "highest_NQR_line_MHz": 0.08}, "H11": {"Vzz_1e21_V_per_m2": 3.62, "asymmetry": 0.1, "isotope": "2H", "quadrupole_coupling_size_MHz": 0.25, "highest_NQR_line_MHz": 0.194}}}, "ground_state": {"method": "r²SCAN+rVV10", "program": "dft", "energy_above_hull_meV_per_atom": 78, "magnetic_order": "none"}, "notes_on_the_results": {"notes": ["By Löwdin's projections, B1's p orbital along the axis of Vzz holds 0.61 electrons, and the two across it 0.93 each on average; B2's p orbital along the axis of Vzz holds 0.77 electrons, and the two across it 0.95 each on average; B3's p orbital along the axis of Vzz holds 0.77 electrons, and the two across it 0.95 each on average. These counts move charge from anions to cations, so they compare only between sites with like neighbours, and to about 0.03 electron. In our tests such counts followed large changes of a gradient, but not always those of about 10%.", "Where the asymmetry is near 1, Vzz's sign and axis say little.", "The remaining notes are on the crystal's structure and ground state.", "Its volume ends 11% smaller than in the measured structure from which it began. The calculation leaves out thermal and zero-point expansion."]}, "run_times": {"this_property": ["r²SCAN+rVV10 single point with electric field gradients (32 atoms, 144 k-points): 11 s on 16 vCPUs (AMD EPYC).", "r²SCAN+rVV10 single point (32 atoms, 144 k-points): 15 s on 16 vCPUs (AMD EPYC).", "Together these used 6.9 vCPU-minutes."]}}